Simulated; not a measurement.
{"formula": "Sc3OsC4", "space_group": "C2/m", "property": "optical response and colour of a metal", "method": {"name": "r²SCAN", "program": "dft", "known_error": "In our tests on 21 metals, its reflectance near 633 nm missed the measured one by 4 percentage points in the median, but by 19 to 28 in copper, TiN and AuAl₂, and in an earlier test by 38 in VN."}, "notes": ["The spectrum is that of independent particles, without local fields or spin–orbit coupling. The free electrons' damping isn't calculated, but taken as 0.1 eV. The transitions between bands are smeared by 0.1 eV, and their lifetimes, which would smooth peaks and dips, are left out.", "A reflectance is a flat surface's at normal incidence, and the colour is that of its mirror reflection in daylight. They and ε are means over polarisations. The film is free-standing and has that mean ε, and the sunlight is AM1.5G. The sphere is far smaller than the wavelength, and a value for a range is a mean over photon energy. The dip is the lowest clear local minimum from 390 to 750 nm, and its place is only rough.", "The lowest plasmon is taken as the first energy at which ε₁ rises through zero with an ε₂ under 2, or under 5 if that zero is sharp. The strongest peak of energy loss can lie far higher. Over 8 eV ε₁ often grazes zero, so the plasmon can be many eV wide, and another zero could have counted. Its energy hasn't been tested against measurement."], "values": {"unscreened_plasma_energy_of_free_electrons_eV": 2.98, "least_unscreened_plasma_energy_over_polarisations_eV": 1.88, "polarisation_of_plasmon_and_onset": "in the direction in which the crystal conducts best", "lowest_plasmon_eV": 22.29, "interband_onset_eV": null, "reflectance_percent": {"450 nm": 43, "550 nm": 42, "633 nm": 45, "650 nm": 46}, "permittivity_at_633_nm": {"ε1": 5.3, "ε2": 16}, "dip_in_reflectance": {"wavelength_nm": 540, "reflectance_percent": 42}, "interband_ε2": {"0.5 eV": 6.7, "0.75 eV": 11, "1 eV": 12, "1.25 eV": 13, "1.5 eV": 14, "2 eV": 15, "3 eV": 14, "5 eV": 7.9}, "colour_CIELAB": {"L*": 71, "a*": 2, "b*": -1, "C*": 2}, "sunlight_absorbed_by_an_opaque_piece_percent": 55, "daylight_through_a_10_nm_film_percent": 31, "width_of_hyperbolic_range_eV": 0.17, "absorption_of_a_small_sphere_in_water_um2_per_um3": {"400 to 700 nm": 12, "700 to 1350 nm": 4.1}, "mean_interband_ε2_from_800_to_2500_nm": 12}, "structure": {"cell": {"a": 12.795, "b": 4.465, "c": 6.703, "beta": 105.2}, "sites": [["Sc", "2a", 0, 0, 0], ["Sc", "2c", 0, 0, 0.5], ["Sc", "4i", 0.3079, 0, 0.4036], ["Sc", "4i", 0.3104, 0, 0.9056], ["Os", "4i", 0.4996, 0, 0.2648], ["C", "8j", 0.1276, 0.1613, 0.3151], ["C", "8j", 0.1287, 0.1608, 0.813]], "relaxed_in": "r²SCAN", "starting_structure": "a measured one from the Crystallography Open Database"}, "ground_state": {"method": "r²SCAN", "program": "dft", "energy_above_hull_meV_per_atom": 0, "magnetic_order": "none"}, "notes_on_the_results": {"notes": ["The free electrons' plasma energy is 2.98 eV (4.3 along b, 2.1 at 5° from c and 1.9 nearly perpendicular to the bc plane). The plasmon is given for light polarised in the direction in which the crystal conducts best. That polarisation's ε₁ first rises through zero at 1.02 eV, but with an ε₂ of 17 that is too damped to count as a plasmon. The lowest zero that is sharp, or has little loss, is the plasmon at 22.29 eV.", "Up to 8 eV, the mean ε₂ of the transitions between bands has local peaks of 21 at 1.8 eV and 16 at 2.5 eV. For light polarised in the direction in which the crystal conducts best, the ε₂ of the transitions between bands is already over 1 at 0.3 eV, the lowest energy that is looked at, so no onset is given. A clear window, in which it stays under 1 just above the plasmon, is looked for only where the plasmon lies under 5 eV.", "At 633 nm, by axis, ε is 0.53 + 22i along c, 6.4 + 16i along b and 9.1 + 9.0i perpendicular to the bc plane. Depending on the polarisation, the reflectance runs from 35 to 55%, a contrast of 20 points.", "The absorption of a small sphere of it in water has no strong, clear peak between 0.5 and 5 eV, but rises to 50 μm² per μm³ by 5 eV. The sphere's plasmon needs ε₁ near −3.5 and a small ε₂.", "From 0.48 eV to 0.65 eV the crystal is hyperbolic: ε₁ is negative for one polarisation and positive for another, and in both larger in size than ε₂. The loss matters least at 0.54 eV, where ε is −41 + 24i along b and 10 + 5.7i perpendicular to the bc plane. Its lower end is set by the positive ε₁, and just beyond it ε is 5.7 + 6.6i perpendicular to the bc plane. Its upper end is set by the negative ε₁, and just beyond it ε is −17 + 18i along b."]}, "run_times": {"this_property": ["r²SCAN single point with independent-particle optics (16 atoms, 360 k-points, 101 empty bands): 17 min on 16 vCPUs (AMD EPYC)."]}}